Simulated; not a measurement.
{"formula": "Nb3VO8", "space_group": "Cm", "property": "surface energy and work function", "of": {"face": "(0 1 0)", "termination": "Nb3VO8, with Nb3VO8 at 1.99 Å beneath it as cut"}, "method": {"name": "r²SCAN on a slab", "program": "dft", "known_error": "In our r²SCAN tests on four faces of Fe and Ni, work functions were 0.25 to 1.0 eV too low, and Fe's mean surface energy matched measurement; other magnets' are untested."}, "notes": ["The slab was started in the crystal's magnetic order, and no other was tried at the face.", "The surface stress is rough: in our test on one face of a metal, it went from 0.8 to 1.9 N/m with the mesh and the thickness.", "The moments are sizes, for each element's outermost atoms, however deep those lie. Each is within a sphere whose radius is about 0.4 of its atom's shortest bond, so a change in that bond at the face changes the value by that alone.", "The cut breaks 7.5 Nb–O (2.02 to 2.03 Å) and 2.5 V–O (2.07 Å) bonds per nm², for the two new faces together.", "The slab's atoms weren't shaken in DFT, so any distortion that orders the orbitals at the face may have been missed. In our tests with a U on six faces whose ions have a choice of orbitals, shaking lowered two surface energies, by 12 and 23%.", "The slab is bare and stoichiometric. A learned potential (PET-OMat) chose its cut and starting positions, from which r²SCAN relaxed it. A reconstruction may have been missed, and no other thickness was tried.", "The remaining notes are on the crystal's structure and ground state.", "Without a U, r²SCAN can turn an insulating oxide or halide with moments into a metal.", "r²SCAN can give a metal moments that are too large, or that the real one lacks, and can choose the wrong order."], "caution": "Some of these results are doubtful; see the notes after them.", "structure": {"cell": {"a": 12.388, "b": 3.977, "c": 6.714, "beta": 106.66}, "sites": [["Nb", "2a", 0, 0, 0], ["Nb", "2a", 0.1054, 0, 0.5891], ["Nb", "2a", 0.7911, 0, 0.5654], ["V", "2a", 0.6946, 0, 0.9879], ["O", "2a", 0.0412, 0, 0.303], ["O", "2a", 0.1533, 0, 0.9262], ["O", "2a", 0.2771, 0, 0.6108], ["O", "2a", 0.5284, 0, 0.9986], ["O", "2a", 0.6327, 0, 0.6405], ["O", "2a", 0.7551, 0, 0.2875], ["O", "2a", 0.8438, 0, 0.9233], ["O", "2a", 0.957, 0, 0.6515]], "relaxed_in": "r²SCAN", "starting_structure": "a calculated one from the Alexandria database", "slab": {"atoms": 72, "thickness_A": 11.9, "surface_cell": {"a": 6.71, "b": 12.28, "gamma": 104.9}}}, "values": {"surface_energy_J_per_m2": 0.82, "work_function_eV": null, "tensile_surface_stress_averaged_over_directions_N_per_m": 1.7, "outer_atoms_move_out_from_slab_middle_A": {"O": {"least": -0.07, "greatest": 0.37}, "Nb": {"least": -0.17, "greatest": -0.01}, "V": -0.02}, "moment_within_spheres_of_topmost_atoms_μB": {"V": 1.93}, "their_moment_within_spheres_in_the_crystal_μB": {"V": 1.77}}, "ground_state": {"method": "r²SCAN", "program": "dft", "energy_above_hull_meV_per_atom": 40, "magnetic_order": "ferromagnetic"}, "notes_on_the_results": {"notes": ["The crystal has next to no gap, but the slab has one of 0.26 eV, and its Fermi level is taken at the middle of that. So its levels are unreliable, and aren't given as values.", "In r²SCAN+U (U = 1 eV on V) the crystal is a metal. Here it's relaxed and cut without the U, which our slabs keep only for closed shells, or for magnets with a clear gap. The slab's d or f electrons may still have settled in other orbitals than the crystal's, which isn't checked directly."]}, "run_times": {"this_property": ["The learned potential PET-OMat, first guess at the structure, which DFT may not use (12 atoms): 11 s on 4 vCPUs (AMD EPYC).", "The learned potential PET-OMat, screening and relaxations of candidate slabs, 3 runs (at most 96 atoms): from 82 s (1 face) to 4.4 min (15 faces) on 16 vCPUs, summing to 8.1 min.", "r²SCAN relaxation in a fixed cell, 4 runs (spin-polarised, cell with vacuum): from 81 s (24 atoms, 60 k-points, 9 steps) to 8.5 min (72 atoms, 18 k-points, 14 steps) on 16 vCPUs (AMD EPYC), summing to 16 min.", "r²SCAN single point, 8 runs (spin-polarised): from 65 s (24 atoms, 126 k-points, cell with vacuum) to 4.0 min (72 atoms, 45 k-points, cell with vacuum) on 16 vCPUs (AMD EPYC), summing to 17 min.", "r²SCAN single point with band energies (72 atoms, 45 k-points, bands at 17 k-points, spin-polarised, cell with vacuum): 5.6 min on 16 vCPUs (AMD EPYC).", "Together these used 12 vCPU-hours.", "These runs were for 4 cuts of its faces together."]}}